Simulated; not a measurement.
{"formula": "AgCuGeSe3", "space_group": "Cc", "property": "Raman spectrum", "method": {"name": "harmonic modes at Γ, from force constants, Born charges and Raman tensors by perturbation theory in r²SCAN, with Placzek's formula for a powder's areas at 532 nm and 300 K, off resonance", "program": "The DFT code, with our own scripts for the modes, their symmetries and their areas", "known_error": "In our tests on 40 insulators, half of 110 measured Raman lines were met within 1.4%, and nine in ten within 7%."}, "notes": ["Strongest means of largest area. Widths aren't calculated, and a narrow line may stand taller.", "Only a few kinds of bond are examined in naming a mode's motion, so it may also stretch others.", "Copper's filled 3d levels lie too high in r²SCAN, which often makes the gap far too narrow, so the electrons' response may be several times too large.", "Stability away from Γ wasn't calculated.", "The remaining notes are on the crystal's structure and ground state.", "r²SCAN puts Cu's and Ag's filled d levels too high, so such a compound's gap is typically 0.6 to 1.1 eV too narrow, and can close."], "caution": "Some of these results are doubtful; see the notes after them.", "values": {"lines_allowed_by_symmetry": 33, "strongest_line_cm-1": null, "strongest_line_percent_of_area": null, "strongest_line_efficiency_1e-9_per_cm_per_sr": null, "total_efficiency_1e-9_per_cm_per_sr": null, "lines": [{"frequency_cm-1": 32, "symmetry": "A′", "area_percent_of_strongest": null, "kinetic_energy_and_motion": "Ag 49%, Se 31%"}, {"frequency_cm-1": 35, "symmetry": "A″", "area_percent_of_strongest": null, "kinetic_energy_and_motion": "Ag 53%, Se 30%"}, {"frequency_cm-1": 38, "symmetry": "A′", "area_percent_of_strongest": null, "kinetic_energy_and_motion": "Ag 54%, Se 33%"}, {"frequency_cm-1": 43, "symmetry": "A″", "area_percent_of_strongest": null, "kinetic_energy_and_motion": "Ag 64%, Se 29%"}, {"frequency_cm-1": 60, "symmetry": "A′", "area_percent_of_strongest": null, "kinetic_energy_and_motion": "Cu 42%, Se 33%, Ag 19%"}, {"frequency_cm-1": 65, "symmetry": "A″", "area_percent_of_strongest": null, "kinetic_energy_and_motion": "Ag 51%, Se 23%"}, {"frequency_cm-1": 68, "symmetry": "A″", "area_percent_of_strongest": null, "kinetic_energy_and_motion": "Cu 50%, Se 31%"}, {"frequency_cm-1": 74, "symmetry": "A′", "area_percent_of_strongest": null, "kinetic_energy_and_motion": "Cu 39%, Se 32%, Ge 19%"}, {"frequency_cm-1": 76, "symmetry": "A″", "area_percent_of_strongest": null, "kinetic_energy_and_motion": "Se 40%, Ge 28%, Cu 16%"}, {"frequency_cm-1": 82, "symmetry": "A′", "area_percent_of_strongest": null, "kinetic_energy_and_motion": "Se 34%, Ge 34%, Ag 28%"}, {"frequency_cm-1": 116, "symmetry": "A″", "area_percent_of_strongest": null, "kinetic_energy_and_motion": "Se 37%, Cu 28%, Ag 26%"}, {"frequency_cm-1": 120, "symmetry": "A′", "area_percent_of_strongest": null, "kinetic_energy_and_motion": "Cu 42%, Se 27%, Ag 24%"}, {"frequency_cm-1": 131, "symmetry": "A″", "area_percent_of_strongest": null, "kinetic_energy_and_motion": "Se 42%, Cu 38%, Ag 16%"}, {"frequency_cm-1": 133, "symmetry": "A′", "area_percent_of_strongest": null, "kinetic_energy_and_motion": "Se 35%, Ag 27%, Cu 26%"}, {"frequency_cm-1": 136, "symmetry": "A″", "area_percent_of_strongest": null, "kinetic_energy_and_motion": "Se 57%, Ge 18%"}, {"frequency_cm-1": 138, "symmetry": "A′", "area_percent_of_strongest": null, "kinetic_energy_and_motion": "Se 71%, Ag 24%"}, {"frequency_cm-1": 147, "symmetry": "A′", "area_percent_of_strongest": null, "kinetic_energy_and_motion": "Se 86%"}, {"frequency_cm-1": 157, "symmetry": "A″", "area_percent_of_strongest": null, "kinetic_energy_and_motion": "Se 70%, Cu 25%; stretches Cu–Se"}, {"frequency_cm-1": 161, "symmetry": "A″", "area_percent_of_strongest": null, "kinetic_energy_and_motion": "Se 72%, Ag 17%"}, {"frequency_cm-1": 165, "symmetry": "A′", "area_percent_of_strongest": null, "kinetic_energy_and_motion": "Se 73%"}, {"frequency_cm-1": 175, "symmetry": "A″", "area_percent_of_strongest": null, "kinetic_energy_and_motion": "Se 85%; stretches Ge–Se"}, {"frequency_cm-1": 179, "symmetry": "A″", "area_percent_of_strongest": null, "kinetic_energy_and_motion": "Se 61%, Cu 25%; stretches Cu–Se"}, {"frequency_cm-1": 183, "symmetry": "A′", "area_percent_of_strongest": null, "kinetic_energy_and_motion": "Se 91%"}, {"frequency_cm-1": 186, "symmetry": "A″", "area_percent_of_strongest": null, "kinetic_energy_and_motion": "Se 77%, Cu 15%; stretches Cu–Se"}, {"frequency_cm-1": 190, "symmetry": "A′", "area_percent_of_strongest": null, "kinetic_energy_and_motion": "Se 50%, Cu 33%, Ge 16%; stretches Cu–Se"}, {"frequency_cm-1": 197, "symmetry": "A′", "area_percent_of_strongest": null, "kinetic_energy_and_motion": "Se 61%, Ge 29%; stretches Ge–Se"}, {"frequency_cm-1": 204, "symmetry": "A′", "area_percent_of_strongest": null, "kinetic_energy_and_motion": "Se 63%, Cu 30%; stretches Cu–Se"}, {"frequency_cm-1": 205, "symmetry": "A″", "area_percent_of_strongest": null, "kinetic_energy_and_motion": "Se 70%, Cu 27%; stretches Cu–Se"}, {"frequency_cm-1": 218, "symmetry": "A″", "area_percent_of_strongest": null, "kinetic_energy_and_motion": "Ge 56%, Se 42%; stretches Ge–Se"}, {"frequency_cm-1": 241, "symmetry": "A″", "area_percent_of_strongest": null, "kinetic_energy_and_motion": "Ge 53%, Se 47%; stretches Ge–Se"}, {"frequency_cm-1": 253, "symmetry": "A′", "area_percent_of_strongest": null, "kinetic_energy_and_motion": "Ge 58%, Se 42%; stretches Ge–Se"}, {"frequency_cm-1": 279, "symmetry": "A″", "area_percent_of_strongest": null, "kinetic_energy_and_motion": "Ge 61%, Se 39%; stretches Ge–Se"}, {"frequency_cm-1": 280, "symmetry": "A′", "area_percent_of_strongest": null, "kinetic_energy_and_motion": "Ge 61%, Se 39%; stretches Ge–Se"}], "optical_modes_by_where_symmetry_allows_them": {"Raman and infrared": "16A′ + 17A″"}, "mean_electronic_permittivity": null}, "structure": {"cell": {"a": 7.029, "b": 12.172, "c": 7.079, "beta": 111.36}, "sites": [["Ag", "4a", 0, 0.2505, 0], ["Cu", "4a", -0.0023, 0.0849, 0.4864], ["Ge", "4a", 0.0222, 0.417, 0.5151], ["Se", "4a", 0.3703, 0.0724, 0.6349], ["Se", "4a", 0.3823, 0.4305, 0.6252], ["Se", "4a", 0.4028, 0.2474, 0.103]], "relaxed_in": "r²SCAN", "starting_structure": "a calculated one from the Materials Project"}, "ground_state": {"method": "r²SCAN", "program": "dft", "energy_above_hull_meV_per_atom": 20, "magnetic_order": "none"}, "notes_on_the_results": {"notes": ["In r²SCAN the crystal has almost no gap, so any laser would be in resonance.", "In r²SCAN the gap is only 0.09 eV, under our limit of 0.1 eV, below which the response to a field may not be converged.", "In r²SCAN the least direct gap is only 0.15 eV, under our limit of 0.7 eV, below which a response of third order depends strongly on the gap, and may not be converged. So the lines' areas, the permittivity and any longitudinal frequency are unsettled, and nothing that rests on them counts as a value.", "Its lines under 50 cm⁻¹ aren't counted among the strongest, in the shares or in the efficiencies. They lie close to the laser's own line, and their areas go nearly as the inverse square of an unsure frequency. As calculated, and in percent of the strongest line above 50 cm⁻¹, those areas are 127 at 32, 7 at 35, 78 at 38 and 21 at 43 cm⁻¹.", "By the unsettled areas, the line of largest area above 50 cm⁻¹, at 183 cm⁻¹ and of symmetry A′, has an efficiency of 480891 × 10⁻⁹ per cm and steradian, and 24% of the area of all the transverse lines above 50 cm⁻¹. Together, they have 2045253 × 10⁻⁹ per cm and steradian.", "In the vibration at 183 cm⁻¹, with the largest move of an atom taken as 0.1 Å, the first-order changes of length include +0.03 to +0.07 Å for Ge–Se (2.34 to 2.51 Å long, and changing most at 2.51), −0.11 to +0.03 Å for Cu–Se (2.39 to 2.45 Å long, and changing most at 2.45) and −0.03 to +0.01 Å for Ag–Se (2.62 to 2.65 Å long, and changing most at 2.65).", "For the three strongest lines above 50 cm⁻¹ by the unsettled areas, the sites with at least 15% of the kinetic energy are: Se1 (51%) and Se2 (33%) in the A′ line at 183 cm⁻¹; Cu (42%), Se2 (23%) and Ag (19%) in the A′ line at 60 cm⁻¹; Ge (58%), Se2 (17%) and Se3 (16%) in the A′ line at 253 cm⁻¹. An element's sites are numbered in the structure's order.", "With a least direct gap of only 0.15 eV in r²SCAN, the Raman strengths are rough, and in our test a gap of 1.2 eV gave ZnO the wrong strongest line. They grow fast as a gap narrows, so any error in the gap shows in them, and a laser of 2.33 eV that is near the real gap, or above it, gives other strengths, by resonance.", "Polar modes are given at their transverse frequencies, with only the Raman area that is scattered within about 15 cm⁻¹ of those. Their longitudinal and oblique waves scatter at other frequencies, up to 285 cm⁻¹, and are left out of the lines, the total and the shares."]}, "run_times": {"this_property": ["r²SCAN DFPT Γ-point phonons with their ground state (12 atoms, 7×7×7 k-mesh): 2.4 h on 16 vCPUs (AMD EPYC).", "r²SCAN DFPT Γ-point phonons, permittivity and Born charges with their ground state (12 atoms, 135 k-points, further k-points of its own for the field's response): 3.7 min on 16 vCPUs (AMD EPYC).", "r²SCAN DFPT Raman tensors and χ⁽²⁾ with their ground state (12 atoms, 4×4×4 k-mesh, 891-point k-mesh for the density and further k-points of its own for the field's response): 38 min on 32 vCPUs (AMD EPYC).", "Together these used 61 vCPU-hours."]}}